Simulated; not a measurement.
{"formula": "La2AgSn2", "space_group": "C2/m", "property": "altermagnetism and spin splitting", "method": {"name": "r²SCAN", "program": "dft", "known_error": "Its classing of a given order agreed with a second analysis for all 137 antiferromagnets in our tests, so it is as sure as the calculated order and structure."}, "notes": ["These values belong to the calculated collinear order, which may well not be the real one, and another order would have others.", "In the calculated order, spins are parallel out to 7.94 Å, and opposed in all of the La2–La2 pairs at 8.68 Å and in none at 8.71 Å. An element's sites are numbered as they come in the structure. The real crystal's pattern can be another.", "The values leave out spin–orbit coupling.", "The remaining notes are on the crystal's structure and ground state.", "r²SCAN can give a metal moments that are too large, or that the real one lacks, and can choose the wrong order."], "caution": "The crystal's structure or ground state is in some doubt; see the notes after the results.", "structure": {"cell": {"a": 11.737, "b": 4.807, "c": 11.521, "beta": 117.92}, "sites": [["La", "4i", 0.0138, 0, 0.3322], ["La", "4i", 0.1859, 0, 0.1014], ["Ag", "4i", 0.2774, 0, 0.6497], ["Sn", "4i", 0.3583, 0, 0.4319], ["Sn", "4i", 0.4808, 0, 0.1189]], "relaxed_in": "r²SCAN", "starting_structure": "a calculated one from the Alexandria database"}, "values": {"is_altermagnet": false, "largest_spin_moment_within_a_sphere_μB": 0.23}, "ground_state": {"method": "r²SCAN", "program": "dft", "energy_above_hull_meV_per_atom": 34, "magnetic_order": "antiferromagnetic", "kind_of_order_is_decided_in_this_method": false}, "notes_on_the_results": {"notes": ["It isn't an altermagnet, since a translation takes one spin's atoms to the other's, which makes the two spins' bands the same at every k-point. None of the orders that were searched is one.", "The remaining notes are on the crystal's structure and ground state.", "The magnetic order is undecided, since the lowest states are too close to rank with confidence."]}}